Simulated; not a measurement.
{"formula": "HfV2O6", "space_group": "Cm", "property": "infrared spectrum", "method": {"name": "r²SCAN+U (U = 1 eV on V), from the harmonic vibrations at Γ and the Born charges, with those charges from Berry phases, and with the electronic permittivity in HSE06", "program": "dft", "known_error": "In our tests of r²SCAN on 200 measured infrared and Raman lines of 41 crystals, half of the frequencies were within 1.6% and nine in ten within 7%, soft ones worst, but no intensity was compared with a measurement; none of those tests was on a magnet."}, "notes": ["In our tests HSE06's electronic permittivity was 5% below the measured one in MnO, and 7 to 25% below PBEsol+U's in four oxides.", "By symmetry, the optical modes are 16A′ + 8A″, seen in both Raman and infrared spectra.", "Only a few kinds of bond are examined in naming a mode's motion, so it may also stretch others.", "The magnetic order has less symmetry than the atoms, and the modes are averaged over its domains, so any splitting that it causes is left out.", "The lines are at their harmonic, transverse frequencies. Stability away from Γ wasn't calculated. Intensities are areas, averaged over directions and for a mole of the formula as it's written. A relative one has the largest as 100. Brackets give the direction of the field that is absorbed. Only the main shares of the kinetic energy are given.", "The values leave out spin–orbit coupling.", "The remaining notes are on the crystal's structure and ground state.", "r²SCAN+U can choose the wrong magnetic order, or give one to a crystal that really has none.", "A U can give moments to a compound with one d electron that really has none, as it does the metal SrVO₃, and VO₂, whose ions really pair."], "structure": {"cell": {"a": 9.669, "b": 3.629, "c": 6.523, "beta": 118.2}, "sites": [["Hf", "2a", 0, 0, 0], ["V", "2a", 0.163, 0, 0.608], ["V", "2a", 0.7994, 0, 0.3558], ["O", "2a", 0.0107, 0, 0.6846], ["O", "2a", 0.2335, 0, 0.3482], ["O", "2a", 0.3464, 0, 0.8814], ["O", "2a", 0.6282, 0, 0.0634], ["O", "2a", 0.7077, 0, 0.5732], ["O", "2a", 0.9496, 0, 0.2752]], "relaxed_in": "r²SCAN+U (U = 1 eV on V)", "starting_structure": "a calculated one from the Alexandria database"}, "values": {"infrared_active_lines": 24, "strongest_line_cm-1": 595, "its_intensity_km_per_mol": 2211, "total_intensity_km_per_mol": 12777, "highest_polar_longitudinal_frequency_cm-1": 929, "lines": [{"frequency_cm-1": 96, "symmetry": "A′ (⊥ b)", "relative_intensity": 18, "raman_active": true, "kinetic_energy": "O 45%, Hf 39%, V 16%"}, {"frequency_cm-1": 112, "symmetry": "A″ (∥ b)", "relative_intensity": 8, "raman_active": true, "kinetic_energy": "Hf 50%, V 29%, O 20%"}, {"frequency_cm-1": 198, "symmetry": "A′ (⊥ b)", "relative_intensity": 7, "raman_active": true, "kinetic_energy": "O 46%, V 41%"}, {"frequency_cm-1": 208, "symmetry": "A′ (⊥ b)", "relative_intensity": 22, "raman_active": true, "kinetic_energy": "O 40%, Hf 36%, V 25%"}, {"frequency_cm-1": 216, "symmetry": "A″ (∥ b)", "relative_intensity": 0, "raman_active": true, "kinetic_energy": "O 94%"}, {"frequency_cm-1": 250, "symmetry": "A″ (∥ b)", "relative_intensity": 0, "raman_active": true, "kinetic_energy": "V 83%, O 16%"}, {"frequency_cm-1": 258, "symmetry": "A′ (⊥ b)", "relative_intensity": 12, "raman_active": true, "kinetic_energy": "O 84%, V 16%"}, {"frequency_cm-1": 276, "symmetry": "A″ (∥ b)", "relative_intensity": 2, "raman_active": true, "kinetic_energy": "O 88%"}, {"frequency_cm-1": 280, "symmetry": "A′ (⊥ b)", "relative_intensity": 17, "raman_active": true, "kinetic_energy": "O 72%, V 22%"}, {"frequency_cm-1": 333, "symmetry": "A′ (⊥ b)", "relative_intensity": 19, "raman_active": true, "kinetic_energy": "O 68%, V 28%"}, {"frequency_cm-1": 347, "symmetry": "A′ (⊥ b)", "relative_intensity": 11, "raman_active": true, "kinetic_energy": "O 75%, V 22%"}, {"frequency_cm-1": 376, "symmetry": "A″ (∥ b)", "relative_intensity": 49, "raman_active": true, "kinetic_energy": "O 83%, V 17%"}, {"frequency_cm-1": 382, "symmetry": "A′ (⊥ b)", "relative_intensity": 8, "raman_active": true, "kinetic_energy": "O 70%, V 29%"}, {"frequency_cm-1": 425, "symmetry": "A′ (⊥ b)", "relative_intensity": 25, "raman_active": true, "kinetic_energy": "O 70%, V 29%"}, {"frequency_cm-1": 465, "symmetry": "A′ (⊥ b)", "relative_intensity": 53, "raman_active": true, "kinetic_energy": "O 56%, V 42%", "motion": "stretches V–O"}, {"frequency_cm-1": 505, "symmetry": "A′ (⊥ b)", "relative_intensity": 5, "raman_active": true, "kinetic_energy": "O 74%, V 26%"}, {"frequency_cm-1": 506, "symmetry": "A″ (∥ b)", "relative_intensity": 59, "raman_active": true, "kinetic_energy": "O 88%"}, {"frequency_cm-1": 511, "symmetry": "A′ (⊥ b)", "relative_intensity": 15, "raman_active": true, "kinetic_energy": "O 90%", "motion": "stretches V–O"}, {"frequency_cm-1": 595, "symmetry": "A′ (⊥ b)", "relative_intensity": 100, "raman_active": true, "kinetic_energy": "O 87%", "motion": "stretches V–O"}, {"frequency_cm-1": 599, "symmetry": "A″ (∥ b)", "relative_intensity": 66, "raman_active": true, "kinetic_energy": "O 88%", "motion": "stretches V–O"}, {"frequency_cm-1": 705, "symmetry": "A′ (⊥ b)", "relative_intensity": 45, "raman_active": true, "kinetic_energy": "O 88%", "motion": "stretches V–O"}, {"frequency_cm-1": 717, "symmetry": "A″ (∥ b)", "relative_intensity": 0, "raman_active": true, "kinetic_energy": "O 96%", "motion": "stretches V–O"}, {"frequency_cm-1": 722, "symmetry": "A′ (⊥ b)", "relative_intensity": 35, "raman_active": true, "kinetic_energy": "O 90%", "motion": "stretches V–O"}, {"frequency_cm-1": 829, "symmetry": "A′ (⊥ b)", "relative_intensity": 2, "raman_active": true, "kinetic_energy": "O 94%", "motion": "stretches V–O"}]}, "ground_state": {"method": "r²SCAN+U", "program": "dft", "energy_above_hull_meV_per_atom": 70, "magnetic_order": "antiferromagnetic"}, "notes_on_the_results": {"notes": ["The Born charges, as means over directions and each element's atoms, are 5.97 for Hf, 4.85 for V and −2.61 for O. A line's dipole needn't follow from the mean Born charges, since their principal values run from 3.85 to 5.98 for V and from −5.19 to −0.86 for O.", "The remaining notes are on the crystal's structure and ground state.", "Another structure of this formula, one from Alexandria in space group C2/m, lies 13 meV per atom below the crystal."]}, "run_times": {"this_property": ["r²SCAN+U finite-difference Γ-point phonons with their ground state (18 atoms, 120 k-points, spin-polarised): 31 min on 16 vCPUs (AMD EPYC).", "r²SCAN+U single point with Berry-phase polarisation, 55 runs (18 atoms, 210 k-points, spin-polarised): 33 to 97 s each on 16 vCPUs, summing to 47 min.", "HSE06 single point (18 atoms, 45 k-points, spin-polarised): 9.3 min on 16 vCPUs (AMD EPYC).", "HSE06 DFPT permittivity and Born charges with their ground state (18 atoms, 45 k-points, further k-points of its own for the field's response, spin-polarised): 8.2 min on 32 vCPUs (AMD EPYC).", "Together these used 28 vCPU-hours."]}}